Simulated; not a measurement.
{"title": "A matched pair for the selective deposition of HfO₂: HfCl₄, with EtOH as the inhibitor, on Cu(111) and on ZrO₂", "precursor": "HfCl₄ [hafnium tetrachloride]", "inhibitor": "EtOH [ethanol]", "co-reactant": "H₂O [water]", "series": ["Selective deposition: HfCl₄ [hafnium tetrachloride], after each inhibitor, on two surfaces. The first is bare Cu(111), and the second is hydroxylated monoclinic ZrO₂(-111), with 4.5 bridging OH per nm²", "Selective deposition: HfCl₄ [hafnium tetrachloride], after EtOH [ethanol], on two surfaces. The first is bare Cu(111), and the second is each member in turn"], "method": "Plane-wave PAW DFT, on periodic slabs. Learned potentials quenched any glass and proposed the poses and paths, and r²SCAN+rVV10 refined the lowest, so it gives the structures, bond lengths and charges. The other functionals' energies are single points on those structures, with hybrids only where the slab has a gap. A lower pose or path may exist, and only a few sorts of first reaction were searched. On a layer those were up to three sorts at what is left of the surface, and one attack on the inhibitor.", "known_errors": "Such calculations failed our test of whether they predict a measured selectivity. A kinetic rule, which we fixed beforehand, turned their energies into a call of growth on one surface, on the other, or with no selectivity. It was right for 22 of 50 published cases (44%), where always saying “no selectivity” is right for 25. Of the 25 selective cases it got 6 and had 3 backwards, and it called 9 of the other 25 selective. Where all the functionals agreed it was right for 19 of 38. On 24 further cases it got 11, as does that same guess. This tests the slabs, the energies and that rule together, and says nothing of any one energy's accuracy. The simpler comparisons of rates that are given here weren't tested themselves, and neither they nor the methods' agreement should be read as a forecast of whether or where a film grows. Each surface is one small, ideal patch, which is taken to stay as it is. A rate is that of the most reactive site that was found, however scarce, so a face with few such sites can seem as reactive as one with many. Steps, grain boundaries, dirt, later reactions, the precursor's decomposition in the gas and the growth of nuclei are left out, so a ratio of first steps' rates isn't a film's selectivity. This method's transition states missed our check against measurements: r²SCAN+rVV10 put 18 of 19, mostly of small molecules on silicon and metals, lower against the gas than experiments do, and was off by 0.38 eV on average (76% of their mean size, or 3.7 decades in a rate at 250 °C), and rev-vdW-DF2 by 0.30 eV (59%). A second check judged r²SCAN+rVV10's mean errors by pass marks that we fixed beforehand. Its measurements are mostly of small molecules, and its desorptions mostly of weakly bound ones, near 200 K. The 55 free-energy barriers to desorption from metals were 22% off, mostly too high, which passes, but is no better than guessing one value for all (rev-vdW-DF2 was 30% off, mostly too low, and misses). Without Au and Ag r²SCAN+rVV10's error is 32%, which would miss. The 31 on bare oxides and graphite were 18% off, which passes (rev-vdW-DF2 was 29% off, and misses). The 20 prefactors of desorption were 1.5 decades off, mostly too high, which only just passes, but is no better than guessing one value for all. The 16 free-energy barriers to a first reaction on metals were 26% off, mostly too low, which misses (rev-vdW-DF2 was 26% off, mostly too low, and misses). The 14 free-energy barriers to a layer's decomposition on metals were 51% off, mostly too high, which misses, and is no better than guessing one value for all (rev-vdW-DF2 was 50% off, and misses). The worst was four times too high, in a perfect layer that left its fragments no free site, and 3 more layers gave no value. The 10 chances that a precursor reacts at a collision were 4.2 decades off, too high in 8, which misses, and is no better than guessing one value for all (rev-vdW-DF2 was 4.0 decades off, too high in 8, and misses). About half of those references are our estimates from the dose that saturates a face, whereas the calculation is for its best site. The 12 chances that H₂ or CH₄ reacts at a collision with a metal were 1.6 decades off, too high in 12, which passes (rev-vdW-DF2 was 1.0 decades off, too high in 10, and passes). The 43 full layers' densities were 27% off, which misses. On metals the outcome was right for 42 of 43 molecules that react on heating, and 18 of 27 that leave whole, which misses. Another 5 of its slowest cases hadn't ended. No rate was checked for a precursor of Mo, Ru or Hf, on a native oxide, or for any precursor on a layer.", "definitions": "Energies are electronic ones, in eV, with no zero-point term. A binding energy, a top and a reaction energy count from the surface and the molecule apart, and are negative where they lie lower. A reaction's top is its highest saddle, or what stands in for one, and its products may lie higher still. Its barrier is that top above the whole molecule's bound state, as it's given. No barrier was searched between that state and the gas or a path's start, so the desorption barrier is taken as the binding's size. A reaction's values are those of the site where its path was followed, and its product may lie lower at another. A table of the fastest reaction's rates takes each method's own fastest at each temperature. But on a layer each reaction's way in from the gas was followed too, and gives the top where it's the harder step. A layer's loss counts from the intact layer, with any co-reactant apart. It's that of one of the better-held molecules, so a weaker one may go sooner, and the last ones later. A method that has no value for it is given r²SCAN+rVV10's in the fates. Those and the uptakes are a freshly dosed layer's, before any co-reactant. A star marks what is bound to the surface, and ·H a molecule or ligand that has taken up a hydrogen.", "rates": {"about": "Rates are by transition-state theory, from each named method's energies on r²SCAN+rVV10's structures, with a value for each temperature. The spread is the range of the methods' logarithms. rev-vdW-DF2 and optB88-vdW are close kin, so their agreement shows little. Gases are ideal, with their translation, rigid rotation, symmetry number and spin. Calculated vibrations are r²SCAN+rVV10's harmonic ones, of the whole molecule and of the surface's light atoms that it engages. A small imaginary one counts as real, and any under 50 cm⁻¹ is raised to that. Vibrations from the clean face are r²SCAN+rVV10's harmonic ones for the same sort of state without the inhibitor, so they leave out any entropy that crowding takes. Estimated vibrations come from a rule of ours, which turns a gas's rigid motions into soft vibrations and is fitted to calculated ones, so their prefactors are only typical ones. On 919 calculated states, most of them outside that fit, it misses the free energy's thermal part by 12% on average (about 13-fold in a rate at 280 °C), and by far more with bulky ligands, so it's shifted to match a like calculated state where there is one. Every site is taken to cover 0.2 nm², to match the calculated one, to ignore its neighbours and to trap each molecule that strikes it while it's empty. Desorption follows from that by detailed balance. “At once” marks a constant over kT/h, about 10¹³ s⁻¹, where this theory fails and no spread is given. A reaction's rate is how fast an unreacted site is converted for good, if that were its only reaction. A product can fall back until its by-product leaves, or until a further step uses it up, which is assumed to take a second. Only the time that a site spends unreacted is counted, so a rate can exceed that step's. A reaction with no barrier, whose product lies below the bound molecule, is taken straight from the gas, with no wait as that molecule, so its rate is an upper limit. A layer's group that leaves as a molecule counts as lost only once it's in the gas. An H atom that splits off an arriving molecule on a metal is assumed not to return. The rate includes the wait for a molecule, so it can't exceed the collisions, and methods that all reach that limit may still differ on the barrier. Tunnelling, other conformers and a weakly bound molecule's free gliding are left out, so the spread isn't the whole error. These are single steps on an ideal face, and not rates of growth.", "celsius": [150, 250, 350], "pressures_Pa": {"precursor": 10, "inhibitor": 100, "co-reactant": 100}}, "surfaces": {"Cu(111)": {"is": "bare Cu(111)", "work_function_eV": {"r²SCAN+rVV10": 4.93}}, "ZrO₂": {"is": "hydroxylated monoclinic ZrO₂(-111), with 4.5 bridging OH per nm²", "note": "Every OH bridges two Zr, whereas half of those on the like face of HfO₂ are terminal, so the two differ in their sites as well as their cation.", "slab's_band_edges_from_the_vacuum_eV": {"r²SCAN+rVV10": {"highest_filled": -6.52, "lowest_empty": -2.09}, "HSE06-D3(BJ)": {"highest_filled": -7.22, "lowest_empty": -1.67}}}}, "precursor_on_the_clean_surfaces": {"Cu(111)": {"cell": "0.88 nm², 64 atoms before the gas, 4×4 k-points and 510 eV", "whole_molecule": {"held_by": "4 bonds between its Hf and the face's Cu and 3 bonds between its Cl and the face's Cu", "shortest_distances_Å": {"its Hf to the face's Cu": 2.51, "its Cl to the face's Cu": 2.43}, "its_most_stretched_bond": "Hf–Cl, by 8%", "bader_charge_of_the_bound_molecule_e": -0.3, "binding_energy_eV": {"r²SCAN+rVV10": -1.24, "rev-vdW-DF2": -0.72}, "vibrations": "calculated", "desorption": {"log10_prefactor_per_second_at_250_C": 16.5, "log10_rate_constant_per_second": {"r²SCAN+rVV10": [3.0, 5.6, 7.4], "rev-vdW-DF2": [9.2, 10.6, 11.6], "optB88-vdW": [8.5, 10.1, 11.1], "spread": [6.2, 5.0, 4.2]}}}, "fastest_reaction_by_r²SCAN+rVV10_at_250_C": {"equation": "HfCl₄ → HfCl₃* + Cl*", "doubts": ["Some of these results are doubtful; see the notes after them."], "sort": "scission of its Hf–Cl bond", "lengths_at_its_top_Å": {"Hf–Cl, parting": 2.95}, "bader_charge_of_the_gas's_atoms_at_its_end_e": -0.21, "vibrations": "calculated", "log10_prefactor_per_second_at_250_C": 12.8, "notes_on_the_results": {"doubts": ["By r²SCAN+rVV10 at 250 °C its product mostly falls back, so its rate rests on the assumed further step, and would be higher if that is quicker, as when its parts move apart on the metal or one of them desorbs."]}}}, "ZrO₂": {"cell": "1.33 nm², 126 atoms before the gas, 1×1 k-points and 540 eV", "doubts": ["Some of these results are doubtful; see the notes after them."], "whole_molecule": {"held_by": "2 bonds between its Hf and the face's O, 2 bonds between its Cl and the face's Zr and 1 hydrogen bond between its Cl and the face's H", "shortest_distances_Å": {"its Hf to the face's O": 2.09, "its Cl to the face's Zr": 2.78, "its Cl to the face's H": 2.09}, "its_most_stretched_bond": "Hf–Cl, by 11%", "bader_charge_of_the_bound_molecule_e": -0.18, "binding_energy_eV": {"r²SCAN+rVV10": -3.46, "rev-vdW-DF2": -2.94, "optB88-vdW": -3.14, "HSE06-D3(BJ)": -3.88, "ωB97M-V": -3.7, "spread": "0.94 eV (27%)"}, "vibrations": "calculated", "desorption": {"log10_prefactor_per_second_at_250_C": 17.4, "log10_rate_constant_per_second": {"r²SCAN+rVV10": [-22.8, -15.1, -9.9], "rev-vdW-DF2": [-16.5, -10.0, -5.6], "optB88-vdW": [-18.9, -12.0, -7.3], "HSE06-D3(BJ)": [-27.7, -19.1, -13.2], "ωB97M-V": [-25.6, -17.3, -11.8], "spread": [11.2, 9.1, 7.6]}}}, "fastest_reaction_by_r²SCAN+rVV10_at_250_C": {"equation": "O–H* + HfCl₄ → O–HfCl₃* + HCl", "doubts": ["Some of these results are doubtful; see the notes after them."], "sort": "exchange of its Cl with the face's O–H", "lengths_at_its_top_Å": {"O–H, parting": 1.11, "H–Cl, forming": 1.68, "Hf–O, forming": 1.95}, "reaction_energy_with_the_by_product_in_the_gas_eV": {"r²SCAN+rVV10": -1.85, "rev-vdW-DF2": -1.54, "optB88-vdW": -1.66, "HSE06-D3(BJ)": -2.25, "ωB97M-V": -2.0, "spread": "0.71 eV (38%)"}, "desorption_barrier_of_the_by_product_eV": {"r²SCAN+rVV10": 0.56, "rev-vdW-DF2": 0.51, "optB88-vdW": 0.56, "HSE06-D3(BJ)": 0.61, "ωB97M-V": 0.51, "spread": "0.10 eV (18%)"}, "vibrations": "calculated and estimated", "log10_prefactor_per_second_at_250_C": 13.2, "notes_on_the_results": {"doubts": ["A stretch of its way has no located saddle, and a higher one may lie there.", "Its top has no imaginary vibration among the atoms that were moved, so it's very flat, or needs more of the face to move.", "One of its bonds parts where no saddle was located, so its saddle is that of another stage.", "Its saddle is very loose, or another motion's."]}}, "other_reactions": [{"equation": "HfCl₄ → HfCl₃* + Cl*", "doubts": ["Some of these results are doubtful; see the notes after them."], "notes_on_the_results": {"doubts": ["At 250 °C its product mostly falls back.", "Its product is only a shoulder just past the saddle, and no settled form of it was found.", "Its top has no imaginary vibration among the atoms that were moved, so it's very flat, or needs more of the face to move.", "Its saddle is very loose, or another motion's."]}}], "notes_on_the_results": {"doubts": ["The face has rearranged under the bound molecule, in that 1 of its Zr–O bonds parted. The binding includes that, and no barrier to it was searched for."]}}}, "inhibitor_on_the_clean_surfaces": {"Cu(111)": {"cell": "0.88 nm², 64 atoms before the gas, 4×4 k-points and 540 eV", "whole_molecule": {"held_by": "1 bond between its O and the face's Cu", "shortest_distances_Å": {"its O to the face's Cu": 2.19}, "bader_charge_of_the_bound_molecule_e": 0.0, "binding_energy_eV": {"r²SCAN+rVV10": -0.65, "rev-vdW-DF2": -0.46, "optB88-vdW": -0.53, "spread": "0.19 eV (29%)"}, "vibrations": "calculated", "desorption": {"log10_prefactor_per_second_at_250_C": 15.9, "log10_rate_constant_per_second": {"r²SCAN+rVV10": [9.3, 10.6, 11.4], "rev-vdW-DF2": [11.5, 12.3, 12.9], "optB88-vdW": [10.6, 11.7, 12.3], "spread": [2.2, 1.7, 1.5]}}}, "fastest_reaction_by_r²SCAN+rVV10_at_250_C": {"equation": "EtOH → OEt* + H*, by O–H scission", "doubts": ["Some of these results are doubtful; see the notes after them."], "sort": "scission of its O–H bond", "lengths_at_its_top_Å": {"O–H, parting": 1.39}, "bader_charge_of_the_gas's_atoms_at_its_end_e": -0.89, "reaction_energy_eV": {"r²SCAN+rVV10": -0.92, "rev-vdW-DF2": -0.46, "optB88-vdW": -0.5, "spread": "0.46 eV (50%)"}, "vibrations": "calculated", "log10_prefactor_per_second_at_250_C": 12.9, "notes_on_the_results": {"doubts": ["By r²SCAN+rVV10 at 250 °C its H could return within a second, so its rate holds only if that H is carried off.", "Its reaction energy is that of a lower form of the product, to which no way was calculated."]}}, "other_reactions": [{"equation": "EtOH → C₂H₅O* + H*, by C–H scission", "doubts": ["Some of these results are doubtful; see the notes after them."], "r²SCAN+rVV10": {"reaction_energy_eV": 0.14}, "notes_on_the_results": {"doubts": ["Its reaction energy is that of a lower form of the product, to which no way was calculated."]}}]}, "ZrO₂": {"cell": "1.33 nm², 126 atoms before the gas, 1×1 k-points and 540 eV", "doubts": ["Some of these results are doubtful; see the notes after them."], "whole_molecule": {"held_by": "1 bond between its O and the face's Zr and 1 hydrogen bond between its H and the face's O", "shortest_distances_Å": {"its O to the face's Zr": 2.24, "its H to the face's O": 1.48}, "its_most_stretched_bond": "O–H, by 9%", "bader_charge_of_the_bound_molecule_e": 0.0, "binding_energy_eV": {"r²SCAN+rVV10": -1.38, "rev-vdW-DF2": -1.24, "optB88-vdW": -1.33, "HSE06-D3(BJ)": -1.44, "ωB97M-V": -1.35, "spread": "0.20 eV (14%)"}, "vibrations": "calculated", "desorption": {"log10_prefactor_per_second_at_250_C": 17.2, "log10_rate_constant_per_second": {"r²SCAN+rVV10": [1.5, 4.5, 6.5], "rev-vdW-DF2": [3.2, 5.9], "optB88-vdW": [2.1, 5.0], "HSE06-D3(BJ)": [0.8, 4.0, 6.1], "ωB97M-V": [1.9, 4.8, 6.8]}}}, "fastest_reaction_by_r²SCAN+rVV10_at_250_C": {"equation": "OH* + EtOH → OEt* + H₂O", "doubts": ["Some of these results are doubtful; see the notes after them."], "sort": "condensation of its O–H with the face's O–H group", "reaction_energy_with_the_by_product_in_the_gas_eV": {"r²SCAN+rVV10": -0.1, "rev-vdW-DF2": -0.11, "optB88-vdW": -0.17, "HSE06-D3(BJ)": -0.19, "ωB97M-V": -0.09, "spread": "0.10 eV (100%)"}, "desorption_barrier_of_the_by_product_eV": {"r²SCAN+rVV10": 1.33, "rev-vdW-DF2": 1.18, "optB88-vdW": 1.22, "HSE06-D3(BJ)": 1.27, "ωB97M-V": 1.3, "spread": "0.15 eV (11%)"}, "vibrations": "calculated", "notes_on_the_results": {"doubts": ["No barrier was found on the path to its product, so its rate is an upper limit."]}}, "other_reactions": [{"equation": "EtOH → OEt* + H*, by O–H scission", "doubts": ["Some of these results are doubtful; see the notes after them."], "r²SCAN+rVV10": {"reaction_energy_eV": -1.0}, "notes_on_the_results": {"doubts": ["At 250 °C its product mostly falls back.", "Another proposed path, which might be lower, came to nothing in DFT."]}}], "notes_on_the_results": {"doubts": ["The face has rearranged under the bound molecule, in that 1 of its Zr–O bonds parted. The binding includes that, and no barrier to it was searched for."]}}}, "inhibitor_layers": {"Cu(111)": {"form": "a layer of C₂H₅O from EtOH, held by O–Cu bonds (EtOH → C₂H₅O* + ½ H₂)", "molecules_in_the_cell": 7, "molecules_per_nm2": 4.7, "height_Å": 4.3, "bonds_to_the_face": {"O–Cu": {"for_each_molecule": 3.0, "mean_Å": 2.03}}, "share_of_the_face_hidden_from_above": 0.85, "widest_opening_from_above_Å": 1.5, "widest_opening_with_one_missing_Å": 2.9, "energy_of_adding_the_first_eV": {"r²SCAN+rVV10": -0.61, "rev-vdW-DF2": -0.32, "optB88-vdW": -0.41, "spread": "0.29 eV (48%)"}, "loss_by_heat": {"equation": "C₂H₅O* → C₂H₄O + H*", "reaction_energy_with_the_by_product_in_the_gas_eV": {"r²SCAN+rVV10": 1.18, "rev-vdW-DF2": 0.93, "optB88-vdW": 1.08, "spread": "0.25 eV (21%)"}, "vibrations": "calculated", "log10_rate_per_molecule_per_second": {"r²SCAN+rVV10": [2.8, 4.9, 6.3], "rev-vdW-DF2": [3.7, 5.6], "optB88-vdW": [5.3, 6.6]}}, "loss_by_H₂O": {"equation": "C₂H₅O* + H₂O → EtOH + OH*", "doubts": ["Some of these results are doubtful; see the notes after them."], "reaction_energy_with_the_by_product_in_the_gas_eV": {"r²SCAN+rVV10": 0.48, "rev-vdW-DF2": 0.4, "optB88-vdW": 0.47, "spread": "0.08 eV (17%)"}, "vibrations": "calculated", "log10_rate_per_molecule_per_second": {"r²SCAN+rVV10": [1.3, 2.4, 2.9], "rev-vdW-DF2": [2.3, 3.0, 3.1], "optB88-vdW": [1.5, 2.5, 3.1], "spread": [1.0, 0.6, 0.2]}, "notes_on_the_results": {"doubts": ["This is of H₂O's binding. The face has rearranged under the bound molecule, in that 2 of its Cu–O bonds parted. The binding includes that, and no barrier to it was searched for."]}}}, "ZrO₂": {"form": "a layer of C₂H₅O from EtOH, held by O–Zr bonds, in place of some of the face's OH (EtOH + OH* → C₂H₅O* + H₂O)", "molecules_in_the_cell": 6, "molecules_per_nm2": 4.5, "height_Å": 3.0, "bonds_to_the_face": {"O–Zr": {"for_each_molecule": 1.8, "mean_Å": 2.23}}, "share_of_the_face_hidden_from_above": 0.75, "widest_opening_from_above_Å": 2.5, "widest_opening_with_one_missing_Å": 3.4, "energy_of_adding_the_first_eV": {"r²SCAN+rVV10": -0.2, "rev-vdW-DF2": -0.17, "optB88-vdW": -0.24, "HSE06-D3(BJ)": -0.24, "ωB97M-V": -0.22, "spread": "0.07 eV (35%)"}, "loss_by_heat": {"equation": "C₂H₅O* → C₂H₄ + O* + H*", "reaction_energy_with_the_by_product_in_the_gas_eV": {"r²SCAN+rVV10": 1.34, "rev-vdW-DF2": 1.24, "optB88-vdW": 1.33, "HSE06-D3(BJ)": 1.36, "ωB97M-V": 1.32, "spread": "0.12 eV (9%)"}, "vibrations": "calculated", "log10_rate_per_molecule_per_second": {"r²SCAN+rVV10": [-6.8, -3.0, -0.5], "rev-vdW-DF2": [-6.7, -3.0, -0.5], "optB88-vdW": [-7.0, -3.2, -0.6], "HSE06-D3(BJ)": [-6.8, -3.1, -0.5], "ωB97M-V": [-1.1]}}, "loss_by_H₂O": {"equation": "C₂H₅O* + H₂O → EtOH + OH*", "doubts": ["Some of these results are doubtful; see the notes after them."], "reaction_energy_with_the_by_product_in_the_gas_eV": {"r²SCAN+rVV10": 0.3, "rev-vdW-DF2": 0.26, "optB88-vdW": 0.37, "HSE06-D3(BJ)": 0.35, "ωB97M-V": 0.37, "spread": "0.11 eV (37%)"}, "vibrations": "calculated", "log10_rate_per_molecule_per_second": {"r²SCAN+rVV10": [0.2, 3.4, 4.2], "rev-vdW-DF2": [2.6, 3.9, 3.7], "optB88-vdW": [0.9, 3.2, 3.6], "HSE06-D3(BJ)": [0.7], "ωB97M-V": [-0.2, 2.9]}, "notes_on_the_results": {"doubts": ["Another proposed path, which might be lower, came to nothing in DFT.", "Bonds other than its own changed too, and the energies include that."]}}}}, "precursor_on_a_full_layer": {"Cu(111)": {"note": "These take the layer as given, though r²SCAN+rVV10 doesn't show it to stay at 150 or 250 or 350 °C.", "cell": "1.48 nm², with 164 atoms in the slab and its layer, 2×2 k-points and a cutoff of 540 eV", "whole_molecule": {"held_by": "no bond or hydrogen bond, going by distances", "shortest_distances_Å": {"its Hf to an inhibitor's H": 3.22}, "bader_charge_of_the_bound_molecule_e": 0.0, "binding_energy_eV": {"r²SCAN+rVV10": -0.37, "rev-vdW-DF2": -0.31, "optB88-vdW": -0.48, "spread": "0.17 eV (46%)"}, "vibrations": "estimated", "desorption": {"log10_rate_constant_per_second": {"r²SCAN+rVV10": ["at once", "at once", "at once"], "rev-vdW-DF2": ["at once", "at once", "at once"], "optB88-vdW": [12.1, 12.9, "at once"]}}}}}, "precursor_on_a_layer_with_one_molecule_missing": {"Cu(111)": {"note": "These take the layer as given, though r²SCAN+rVV10 doesn't show it to stay at 150 or 250 or 350 °C.", "cell": "1.48 nm², with 156 atoms in the slab and its layer, 2×2 k-points and a cutoff of 540 eV", "doubts": ["Some of these results are doubtful; see the notes after them."], "not_searched": ["No further reaction was searched, since in the learned potential the precursor reacts freely with the face itself."], "whole_molecule": {"held_by": "bonding of its Hf to an inhibitor's O, bonding of its Hf to the face's Cu and bonding of its Cl to the face's Cu", "shortest_distances_Å": {"its Cl to the face's Cu": 2.37, "its Hf to the face's Cu": 2.85, "its Hf to an inhibitor's O": 1.89}, "height_of_its_Hf_above_the_undisturbed_layer's_highest_heavy_atom_Å": -0.5, "bader_charge_of_the_bound_molecule_e": -0.17, "binding_energy_eV": {"r²SCAN+rVV10": -2.54, "rev-vdW-DF2": -2.11, "optB88-vdW": -2.31, "spread": "0.43 eV (17%)"}, "vibrations": "estimated", "desorption": {"log10_prefactor_per_second_at_250_C": 16.8, "log10_rate_constant_per_second": {"r²SCAN+rVV10": [-12.6, -7.0, -3.2], "rev-vdW-DF2": [-7.6, -2.9, 0.3], "optB88-vdW": [-9.9, -4.8, -1.3], "spread": [5.0, 3.5]}}}, "fastest_reaction_by_r²SCAN+rVV10_at_250_C": {"equation": "HfCl₄ → HfCl₃* + Cl*", "doubts": ["Some of these results are doubtful; see the notes after them."], "sort": "scission of its Hf–Cl bond", "lengths_at_its_top_Å": {"Hf–Cl, parting": 3.41}, "reaction_energy_eV": {"r²SCAN+rVV10": -2.28, "rev-vdW-DF2": -1.78, "optB88-vdW": -1.95, "spread": "0.50 eV (22%)"}, "vibrations": "from the clean face and estimated", "log10_prefactor_per_second_at_250_C": 13.1, "notes_on_the_results": {"doubts": ["By r²SCAN+rVV10 at 250 °C its product mostly falls back, so its rate rests on the assumed further step, and would be higher if that is quicker, as when its parts move apart on the metal or one of them desorbs.", "The search moved inhibitors by up to 1.6 Å across the face, and the energies include that. No barrier to those moves was calculated, so the layer may block more than this shows."]}}, "notes_on_the_results": {"doubts": ["The search moved inhibitors by up to 1.5 Å across the face, and the energies include that. No barrier to those moves was calculated, so the layer may block more than this shows.", "Other bonds changed too, or an inhibitor was pushed up, and the energies include that."]}}, "ZrO₂": {"cell": "1.33 nm², with 156 atoms in the slab and its layer, 1×1 k-points and a cutoff of 540 eV", "doubts": ["Some of these results are doubtful; see the notes after them."], "not_searched": ["The clean face's reaction HfCl₄ → HfCl₃* + Cl* wasn't searched here."], "whole_molecule": {"held_by": "bonding of its Hf to an inhibitor's O, bonding of its Hf to the face's O and bonding of its Cl to the face's Zr", "shortest_distances_Å": {"its Cl to the face's Zr": 2.68, "its Hf to the face's O": 2.11, "its Hf to an inhibitor's O": 2.09}, "height_of_its_Hf_above_the_undisturbed_layer's_highest_heavy_atom_Å": -1.2, "bader_charge_of_the_bound_molecule_e": -0.17, "binding_energy_eV": {"r²SCAN+rVV10": -2.96, "rev-vdW-DF2": -2.35, "optB88-vdW": -2.62, "HSE06-D3(BJ)": -3.21, "ωB97M-V": -3.33, "spread": "0.98 eV (33%)"}, "vibrations": "estimated", "desorption": {"log10_prefactor_per_second_at_250_C": 17.3, "log10_rate_constant_per_second": {"r²SCAN+rVV10": [-16.6, -10.1, -5.7], "rev-vdW-DF2": [-9.4, -4.3, -0.9], "optB88-vdW": [-12.6, -3.0], "HSE06-D3(BJ)": [-19.6, -7.8], "ωB97M-V": [-21.0, -13.7, -8.7]}}}, "notes_on_the_results": {"doubts": ["Other bonds changed too, or an inhibitor was pushed up, and the energies include that."]}}}, "comparison": {"about": "These are calculated steps on ideal slabs, and no forecast of whether or where a film grows, even where the methods agree. A rule that we built on such steps called 22 of 50 published cases of selective deposition rightly (44%), where always saying “no selectivity” gets 25. What follows comes from the same states as the rates above. The precursor's uptake is how often an empty site gains it for at least a second. Where the bound molecule stays that long, every collision is assumed to count, less any that a calculated saddle before that state turns back. Otherwise it's the collisions times the chance of its likeliest reaction that leaves its central atom there. It has a range where a product can fall back or carry that atom off, or where the whole molecule, if it ignored its neighbours, would fill most sites but leaves within a second, as the further step that uses that state up takes a second or no time. Where r²SCAN+rVV10 has a by-product leave within that second, its calculated exit is the further step, and gives no range. By our own criterion the inhibitor stays where a lone molecule takes the layer's form within 100 s at 100 Pa, and then can't return to the gas within a second. A form that loses an H to a metal, or an acidic one to a bare metallic nitride's N or a metal's adsorbed O (whose hop to the metal is assumed), stays instead unless it's over 0.2 eV uphill in free energy, with that H adsorbed or gone as H₂ at 0.1 Pa, and always where we lack the H's energy. The layer is then taken to be complete, unless heat removes one of its molecules, or takes one over the top of a scission on a metal (other than a β hydrogen's), within a second, which may only thin it, and the precursor then has no rate. Nor has it where a form that wouldn't last crosses such a top, or loses one of two fragments other than H, sooner than it returns to the gas. Otherwise, where no form stays the surface is taken to be clean, though a few molecules may still break there, and where only another form does, whose layer wasn't calculated, the precursor has no rate. A layer is full by our own cut-off on what a further molecule gains, and a missing molecule's site is as it was before the inhibitor came. Further bonds, cross-links and reactions of a molecule's leftover ligands are left out, and only a few sorts of loss were searched. A form that has given off a by-product is assumed not to return, though on a hydroxylated oxide it might, by taking a neighbouring OH's proton.", "the_inhibitor's_fate": {"Cu(111)": {"r²SCAN+rVV10": ["reacts too slowly to stay", "thins or decomposes", "thins or decomposes"], "rev-vdW-DF2": ["reacts too slowly to stay", "doesn't stay", "doesn't stay"], "optB88-vdW": ["reacts too slowly to stay", "reacts too slowly to stay", "doesn't stay"]}, "ZrO₂": {"r²SCAN+rVV10": ["stays", "stays", "stays"], "rev-vdW-DF2": ["stays", "stays", "stays"], "optB88-vdW": ["stays", "stays", "stays"], "HSE06-D3(BJ)": ["stays", "stays", "stays"], "ωB97M-V": ["stays", "stays", "stays"]}}, "log10_of_the_precursor's_uptake_on_Cu(111)_over_that_on_ZrO₂": {"without the inhibitor": {"r²SCAN+rVV10": ["-3.0 to 0.0", "-5.5 to 0.0", "-7.2 to 0.0"], "rev-vdW-DF2": ["-8.8 to 0.0", "-10.2 to 0.0", "-11.1 to -0.1"], "optB88-vdW": ["-8.1 to 0.0", "-9.6 to 0.0", "-10.6 to 0.0"], "spread": [4.7, 3.9]}}, "at_250_C": {"the inhibitor": "By r²SCAN+rVV10, on Cu(111) the inhibitor thins or decomposes, and on ZrO₂ it stays. On Cu(111) the layer's form lasts only if the H that it loses is carried off. On Cu(111) heat removes a better-held molecule of the layer in about 10^-5 s (C₂H₅O* → C₂H₄O + H*, +1.2 eV). What that leaves can differ from the calculated gap. On Cu(111) H₂O removes a better-held molecule of the layer in about 10^-2 s (C₂H₅O* + H₂O → EtOH + OH*, +0.5 eV). What that leaves can differ from the calculated gap. On ZrO₂ H₂O removes a better-held molecule of the layer in very roughly 10^-3 s (C₂H₅O* + H₂O → EtOH + OH*, +0.3 eV). What that leaves can differ from the calculated gap. By rev-vdW-DF2, on Cu(111) it doesn't stay. By optB88-vdW, on Cu(111) it reacts too slowly to stay.", "without the inhibitor": "By r²SCAN+rVV10, on Cu(111) the precursor is taken up by reacting (HfCl₄ → HfCl₃* + Cl*), at about 10^-1 s⁻¹, or at about 10^4 s⁻¹ if that product, which can fall back, is used up at once. On ZrO₂ the precursor binds by 3.5 eV and stays, and is assumed to be taken up at every collision, which is an upper limit, as any barrier on its way in is left out. On ZrO₂ the face has to rearrange to reach its bound state. Its calculated uptake is left undecided between the two by all 3 methods."}}, "run_times": {"about": "Measured hours of all the calculations that this pair draws on, most of which other records share. A card is a GPU.", "programs": ["dft", "dft", "PET-MAD-S 1.6.0", "dft-python", "simple-dftd3 1.7"], "r²SCAN+rVV10": {"core_hours": 1102.44, "card_hours": 0.19}, "rev-vdW-DF2": {"core_hours": 200.62}, "optB88-vdW": {"core_hours": 191.8}, "HSE06-D3(BJ)": {"core_hours": 103.86, "card_hours": 0.1}, "ωB97M-V": {"core_hours": 360.69, "card_hours": 0.27}, "searches, and other runs": {"core_hours": 895.56, "card_hours": 0.33}}}